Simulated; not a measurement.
{"formula": "Ti3PtO", "space_group": "Cmcm", "property": "relaxed structure and formation energy", "method": {"name": "r²SCAN", "program": "dft", "known_error": "On compounds other than oxides and halides in our tests, it missed measured formation enthalpies by 0.06 eV per atom and volumes by 1.6% on average. Its competing phases and elements may have used any of our builds. Put on one zero, their energies agreed within 0.13 meV per atom in nine of ten, but about one magnetic run in fifty ended in another state."}, "notes": ["A learned potential took the relaxation's first steps, and DFT finished it. No distortion of lower symmetry was looked for, except any that an order of spins or orbitals brings, so the crystal may be unstable against one.", "The values with spin–orbit coupling rest on a further run, with no atom moved. All the others leave it out.", "The hull is built from a list of measured and predicted phases of these elements, in the same method. Most of those were relaxed by a learned potential and then loosely by DFT, which in a few left the potential's cell as it was.", "In our tests the cohesive energies of 22 transition metals missed by 0.4 eV per atom on average, and a compound carries its elements' errors in proportion.", "The states at the Fermi level are averaged over about 0.1 eV.", "A label such as Ti1 counts that element's sites, in the structure's order.", "The formation energy is relative to ω-Ti (lower in r²SCAN than its usual form), fcc Pt and O₂ molecules."], "structure": {"cell": {"a": 3.1, "b": 10.613, "c": 8.311}, "sites": [["Ti", "4c", 0, 0.0436, 0.25], ["Ti", "8f", 0, 0.3723, 0.0488], ["Pt", "4c", 0, 0.7502, 0.25], ["O", "4a", 0, 0, 0]], "relaxed_in": "r²SCAN", "before_relaxation": {"source": "a calculated one from the Open Quantum Materials Database", "space_group": "Cmcm", "cell": {"a": 3.103, "b": 10.631, "c": 8.328}, "sites": [["Ti", "4c", 0, 0.0428, 0.25], ["Ti", "8f", 0, 0.3725, 0.0489], ["Pt", "4c", 0, 0.7494, 0.25], ["O", "4a", 0, 0, 0]]}}, "values": {"formation_energy_eV_per_atom": -1.61, "energy_above_hull_meV_per_atom": 25, "cohesive_energy_eV_per_atom": 6.12, "band_gap_eV": 0.0, "states_at_fermi_level_per_eV_per_atom": 0.7, "unenhanced_sommerfeld_coefficient_mJ_per_K2_per_mol_of_atoms": 1.65, "density_g_per_cm3": 8.62, "volume_Å3_per_atom": 13.67, "magnetic_order": "none", "formation_energy_with_spin_orbit_eV_per_atom": -1.611, "band_gap_with_spin_orbit_eV": 0.0, "states_at_fermi_level_with_spin_orbit_per_eV_per_atom": 0.71, "dimensions_of_bonding": 3, "is_polar": false, "nearest_neighbours_Å": {"Ti–O": 2.1, "Ti–Pt": 2.62}, "neighbours": {"Ti1": "2 O at 2.13 Å (155° apart), 3 Pt (2 at 2.69 and 1 at 3.11 Å) and 10 Ti (4 at 2.92, 4 at 3.06 and 2 at 3.10 Å)", "Ti2": "2 O at 2.10 Å (95° apart), 3 Pt (2 at 2.62 and 1 at 2.80 Å) and 10 Ti at 2.83 to 3.34 Å", "Pt": "9 Ti at 2.62 to 3.11 Å and 2 Pt at 3.10 Å", "O": "6 Ti (4 at 2.10 and 2 at 2.13 Å) [OTi₆ octahedron, angles 85 to 95°]"}, "lowest_mixture_of_other_formulas": [{"formula": "Ti4Pt2O", "space_group": "Fd-3m", "share_of_atoms": 0.7, "formation_energy_eV_per_atom": -1.473, "structure_is_by_analogy": true}, {"formula": "Ti2O", "space_group": "Pnnm", "share_of_atoms": 0.3, "formation_energy_eV_per_atom": -1.986, "structure_is_by_analogy": true}], "energy_above_that_mixture_meV_per_atom": 17}, "notes_on_the_results": {"notes": ["The crystal lies 25 meV per atom above another structure of this formula, one built by analogy in space group I4/mcm. That structure has a formation energy of −1.635 eV per atom and 13.6 Å³ per atom, and is listed with 10 atoms in its primitive cell. On its own mesh of k-points, that structure's gap is zero in r²SCAN (a full calculation may find another magnetic order, and a gap that differs by about 1 eV).", "No lower state came from starting with parallel or opposed spins."]}, "run_times": {"relaxation_and_ground_state": ["The learned potential PET-MAD, first guess at the structure, which DFT may not use (10 atoms): 9 s on 4 vCPUs (AMD EPYC).", "r²SCAN single point, 9 runs (10 atoms): from 16 s (80 k-points, spin-polarised) to 58 s (288 k-points, spin-polarised, light settings) on 4 vCPUs (Intel Xeon), summing to 5.5 min.", "r²SCAN single point, 3 runs (spin-polarised, light settings): from 19 s (10 atoms, 288 k-points) to 46 s (20 atoms, 144 k-points) on 16 vCPUs (Intel Xeon), summing to 94 s.", "r²SCAN relaxation (10 atoms, 288 k-points, 6 steps): 7 s on 16 vCPUs (AMD EPYC).", "r²SCAN single point with band energies (10 atoms, 432 k-points, bands at 286 k-points): 14 s on 16 vCPUs (Intel Xeon).", "r²SCAN single point with density of states (10 atoms, 144 k-points, 1,152-point k-mesh for the density of states): 5 s on 16 vCPUs (AMD EPYC).", "r²SCAN+SOC single point with density of states (10 atoms, 144 k-points, 1,152-point k-mesh for the density of states): 34 s on 16 vCPUs (Intel Xeon).", "Together these used 64 vCPU-minutes."]}}